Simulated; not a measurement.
{"formula": "MgTe", "space_group": "P6_3mc", "property": "a U for most anions' p and metals' d shells, and the gap", "method": {"name": "ACBN0, starting from the crystal as relaxed in r²SCAN+rVV10", "program": "Octopus 16.4; Quantum ESPRESSO 7.5", "run_in": "PBEsol+U by ACBN0", "as_run": ["Octopus calculated a U, less its J, for each shell below, from its own orbitals and occupations by ACBN0, self-consistently in PBEsol, without spin or spin–orbit coupling and with no atom moved."], "by_quantity": ["band gap: PBEsol with ACBN0's U's"], "in_general": "ACBN0 gives most anions' p shells and most metals' filled or filling d shells a U, from their Hartree–Fock energy, self-consistently in PBEsol without spin–orbit coupling. Its orbitals aren't orthogonalised, which can change gaps by 1 eV. A magnet starts from its ground state's order, and its orbitals' states aren't searched. On 67 crystals, four magnetic, our tests missed measured gaps by 0.5 eV on average, and by up to 2.4. Octopus calculates the U's and the bands, and Quantum ESPRESSO checks the gap with the same U's. Our own scripts read the gaps from them."}, "notes": ["Octopus calculated a U, less its J, for each shell below, from its own orbitals and occupations by ACBN0, self-consistently in PBEsol, without spin or spin–orbit coupling and with no atom moved.", "Hubbard U: Te 5p 4.83 eV. No other shell gets one. A state counts towards a U by its share on that shell, so the U is smaller, often by half, where the shell's band mixes with another.", "The band edges were sought on the k-mesh, and at the ground state's own edges and nearest valleys."], "values": {"band_gap_by_ACBN0_in_eV": 3.94, "mean_U_of_the_most_electronegative_anion's_p_shell_by_ACBN0_in_eV": 4.8}, "structure": {"cell": {"a": 4.559, "c": 7.426}, "sites": [["Mg", "2b", "1/3", "2/3", 0], ["Te", "2b", "1/3", "2/3", 0.3762]], "relaxed_in": "r²SCAN+rVV10", "starting_structure": "a measured one from the Crystallography Open Database"}, "notes_on_the_results": {"notes": ["Band gap: those U's give 3.94 eV (Quantum ESPRESSO, which checks it, gives 3.95 eV). It is direct. In plain PBEsol, on the same structure, the gap is 2.38 eV."]}, "run_times": {"this_calculation": ["Octopus, PBEsol ACBN0 self-consistent DFT+U ground state with a second run without U (4 atoms, 32 k-points, 28×28×44 real-space grid): 1.9 min on 16 vCPUs (AMD EPYC)."]}}